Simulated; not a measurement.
{"formula": "NbBr4", "space_group": "C2/m", "property": "refractive index and optical absorption", "method": {"name": "r²SCAN+rVV10 by independent particles, moved to HSE06's gap, without excitons, local fields, phonons or spin–orbit coupling", "program": "dft", "known_error": "In our tests on 54 crystals with direct gaps over 1.2 eV, it missed the refractive index measured below the gap by 3% on average, while Abbe numbers were about a quarter too high, and absorption near the edge was often only half the measured."}, "notes": ["Local fields would lower the index and the absorption most for light polarised perpendicular to its chains.", "The onsets share the error of HSE06's gap. We have no test on such crystals, and in our tests on other compounds of early transition metals HSE06 was usually wider than the measured gap, mostly an edge of absorption, by 0.4 to 1.0 eV."], "caution": "Some of these results are doubtful; see the notes after them.", "structure": {"cell": {"a": 12.381, "b": 7.158, "c": 8.668, "beta": 131.66}, "sites": [["Nb", "4g", 0, 0.2161, 0], ["Br", "4i", 0.2196, 0, 0.1794], ["Br", "4i", 0.3091, 0, 0.8431], ["Br", "8j", 0.0329, 0.2449, 0.3129]], "relaxed_in": "r²SCAN+rVV10", "starting_structure": "a measured one from the Crystallography Open Database"}, "values": {"refractive_index_at_long_wavelengths": 2.44, "electronic_permittivity": 5.94, "refractive_index_at_589_nm": 2.75, "refractive_index_at_589_nm_by_polarisation": {"perpendicular to the bc plane": 2.35, "along b": 2.88, "along c": 2.97}, "birefringence_at_long_wavelengths": 0.41, "birefringence_at_589_nm": 0.616, "abbe_number": null, "onset_of_direct_absorption_at_1_per_μm_eV": 2.32, "onset_above_band_gap_eV": 0.56, "onset_of_direct_absorption_at_10_per_μm_eV": 2.76, "direct_absorption_at_589_nm_per_μm": 0.54, "efficiency_of_an_ideal_solar_cell_0.5_μm_thick_by_direct_absorption_percent": 15.2}, "ground_state": {"method": "r²SCAN+rVV10", "program": "dft", "energy_above_hull_meV_per_atom": 0, "magnetic_order": "none"}, "notes_on_the_results": {"notes": ["Every transition is moved up by 0.72 eV, which makes the least direct gap 1.80 eV, as in HSE06. The band gap in HSE06 is 1.76 eV, and without phonons nothing is absorbed between the two.", "The transition across r²SCAN+rVV10's least direct gap, at Γ, is weak: its Kane energy 2|p|²/m is 0.02 eV, as a mean over polarisations. The first transition at that point whose mean Kane energy is 1 eV or more lies 1.53 eV higher.", "Direct absorption that is under 1 per μm, but can still matter in a thick piece, begins at the least direct gap of 1.80 eV.", "Some polarisation reaches 1 per μm at 2.10 eV, and at 2.52 eV all of them do, a spread of 0.42 eV. The first polarisation lies at 23° from c and the last at 62° from a, 87° apart. In between, the strongest absorption falls back to 0.21 per μm, at 2.24 eV.", "Up to 9 eV, the mean ε₂, smoothed, has peaks of 17 at 3.4 eV, 3.0 at 4.7 eV and 6.2 at 6.7 eV.", "Light of 589 nm lies above the direct gap, so the index there is the real part of a complex one, which we haven't tested and which can change fast with the wavelength. The mean index rises by 0.3977 from 656 to 486 nm, for an Abbe number of 4.4, which doesn't count, since the crystal absorbs at or near those wavelengths.", "Sunlight (AM1.5G) offers 20.8 mA/cm² above the band gap of 1.76 eV, of which a film 500 nm thick on a mirror, with no reflection at its front, absorbs 11.4. With only the radiative loss of a perfect absorber with that gap, a film's efficiency would be 15.2%.", "The remaining notes are on the crystal's structure and ground state.", "At its size, the gap in r²SCAN+rVV10 is typically 20 to 40% too narrow, by our tests, and can be under half the real one."]}, "run_times": {"this_property": ["HSE06 single point with band energies (10 atoms, 63 k-points, bands at 6 k-points): 25 s on 16 vCPUs (AMD EPYC).", "r²SCAN+rVV10 single point with independent-particle optics, 2 runs (10 atoms, 4×4×4 k-mesh): 50 s (1 k-point for the optics, 27 empty bands) and 15 min (62 empty bands) on 4 vCPUs (Intel Xeon).", "Together these used 68 vCPU-minutes."]}}